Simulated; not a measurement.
{"formula": "Sr2CrMoO6", "space_group": "C2/m", "property": "phonon spectrum", "method": {"name": "harmonic phonons by finite displacements in r²SCAN+U", "program": "The DFT code for the forces and phonopy 4.13 for the interpolation, with our own scripts for the force constants and sums", "known_error": "In our tests of r²SCAN on magnetic insulators, mostly with a U, the highest optical frequency at Γ, without any longitudinal shift, was typically 1% from the measured one and at worst 35% (17 crystals), and the entropy, which lacks the spins' part, up to 22% too low (4)."}, "notes": ["The force constants are from frozen waves at 6 distinct wavevectors, on a superlattice that is at least 11 Å across.", "The LO–TO splitting is from Born charges and ε∞ found by perturbation theory with PBEsol+U, on the crystal as relaxed in PBEsol+U, with a U of 2.8 eV on Cr and 4.38 eV on Mo, so the longitudinal modes and the highest frequency are less sure than the rest.", "The sums over the modes are given whether or not the crystal survives to each temperature, and leave out anharmonicity, thermal expansion and the spins' part.", "An instability between the calculated wavevectors could be missed, as could a weak one to a uniform strain.", "The Debye temperature is that of a Debye spectrum with the same mean frequency, and can lie far from the usual one, which rests on the sound waves.", "Wavevectors q are in the reciprocal axes of the conventional cell.", "The remaining notes are on the crystal's structure and ground state.", "The gap in r²SCAN+U may be too narrow, but a U on Mo or W can also open a gap in a crystal that is really a metal.", "r²SCAN+U can choose the wrong magnetic order, or give one to a crystal that really has none.", "With a U, an order of the d orbitals can distort a crystal far more than it really does."], "caution": "Some of these results are doubtful; see the notes after them.", "structure": {"cell": {"a": 9.513, "b": 5.594, "c": 5.608, "beta": 126.12}, "sites": [["Sr", "4i", 0.2501, 0, 0.7479], ["Cr", "2a", 0, 0, 0], ["Mo", "2d", 0, 0.5, 0.5], ["O", "4i", 0.2541, 0, 0.2198], ["O", "8j", 0.0184, 0.2486, 0.2666]], "relaxed_in": "r²SCAN+U (U = 1 eV on Cr and 2.7 eV on Mo)", "starting_structure": "a calculated one from the Open Quantum Materials Database"}, "values": {"has_imaginary_modes": false, "highest_frequency_cm-1": 825, "optical_frequencies_at_gamma_cm-1": [35, 43, 114, 136, 137, 138, 146, 149, 159, 275, 287, 304, 323, 336, 338, 359, 361, 380, 387, 395, 403, 555, 560, 615, 631, 633, 823], "frequencies_at_zone_boundary_cm-1": {"q = (1, 0, 0)": [37, 92, 108, 114, 115, 129, 158, 162, 171, 195, 263, 277, 278, 287, 297, 299, 307, 313, 332, 336, 425, 430, 434, 483, 536, 541, 611, 640, 770, 802], "q = (1/2, 1/2, 1/2)": [78, 99, 107, 107, 115, 120, 156, 166, 183, 206, 251, 259, 267, 276, 276, 292, 310, 313, 323, 342, 406, 418, 426, 486, 540, 552, 607, 635, 748, 810], "q = (0, 0, 1/2)": [85, 104, 113, 114, 120, 126, 171, 183, 186, 197, 203, 209, 237, 282, 293, 308, 326, 329, 368, 369, 384, 384, 446, 457, 580, 612, 618, 626, 791, 808], "q = (1/2, 1/2, 0)": [92, 107, 108, 113, 120, 131, 176, 178, 182, 197, 223, 224, 237, 279, 296, 308, 321, 326, 369, 373, 384, 384, 443, 447, 582, 611, 620, 626, 790, 807], "q = (1, 0, 1/2)": [98, 102, 106, 111, 114, 128, 169, 174, 191, 198, 209, 213, 236, 277, 309, 309, 317, 333, 368, 379, 381, 382, 446, 451, 580, 613, 621, 626, 788, 803]}, "dispersion_cm-1": {"(ζ, 0, 0)": {"ζ = 0": [0, 0, 0, 35, 43, 114, 136, 138, 146, 149, 159, 161, 275, 287, 304, 336, 337, 358, 359, 378, 387, 395, 403, 428, 555, 560, 631, 633, 772, 823], "ζ = 1/2*": [20, 88, 105, 118, 123, 125, 139, 161, 167, 170, 191, 215, 285, 296, 300, 315, 332, 338, 347, 350, 407, 421, 425, 456, 560, 565, 638, 652, 798, 819], "ζ = 1": [37, 92, 108, 114, 115, 129, 158, 162, 171, 195, 263, 277, 278, 287, 297, 299, 307, 313, 332, 336, 425, 430, 434, 483, 536, 541, 611, 640, 770, 802]}, "(0, ζ, 0)": {"ζ = 0": [0, 0, 0, 35, 43, 114, 136, 137, 138, 149, 159, 171, 278, 287, 304, 323, 338, 352, 361, 380, 387, 395, 403, 432, 560, 615, 631, 633, 727, 823], "ζ = 1/2*": [77, 86, 109, 126, 128, 143, 153, 174, 176, 190, 193, 208, 263, 266, 287, 309, 317, 336, 343, 375, 380, 388, 451, 451, 566, 600, 601, 615, 748, 810], "ζ = 1": [37, 92, 108, 114, 115, 129, 158, 162, 171, 195, 263, 277, 278, 287, 297, 299, 307, 313, 332, 336, 425, 430, 434, 483, 536, 541, 611, 640, 770, 802]}, "(0, 0, ζ)": {"ζ = 0": [0, 0, 0, 35, 43, 114, 136, 138, 141, 146, 149, 175, 275, 287, 304, 325, 336, 354, 359, 380, 387, 395, 403, 443, 555, 586, 631, 633, 752, 823], "ζ = 1/4*": [62, 71, 110, 114, 123, 127, 132, 133, 157, 159, 161, 187, 258, 298, 309, 325, 328, 331, 359, 365, 385, 398, 427, 451, 565, 595, 627, 633, 766, 821], "ζ = 1/2": [85, 104, 113, 114, 120, 126, 171, 183, 186, 197, 203, 209, 237, 282, 293, 308, 326, 329, 368, 369, 384, 384, 446, 457, 580, 612, 618, 626, 791, 808]}}, "density_of_states": {"bin_width_cm-1": 50, "percent_of_modes": [0, 6, 15, 12, 7, 8, 13, 10, 5, 4, 1, 6, 7, 0, 0, 3, 3]}, "mean_frequency_cm-1": 331, "mean_frequency_by_element_cm-1": {"Sr": 128, "Cr": 320, "Mo": 271, "O": 411}, "debye_temperature_of_the_mean_frequency_K": 635, "widest_gap_cm-1": 74, "branch_groups": [{"branches": 24, "range_cm-1": [0, 486], "kinetic_energy_percent": {"O": 51, "Sr": 25, "Cr": 12, "Mo": 12}}, {"branches": 4, "range_cm-1": [536, 652], "kinetic_energy_percent": {"O": 96}}, {"branches": 2, "range_cm-1": [726, 825], "kinetic_energy_percent": {"O": 96}}], "zero_point_energy_meV_per_atom": 61.6, "vibrational_free_energy_meV_per_atom": {"50 K": 61, "100 K": 60, "200 K": 50, "298 K": 32, "600 K": -61, "1000 K": -239}, "vibrational_entropy_J_per_K_mol_atoms": {"50 K": 1.3, "100 K": 5.3, "200 K": 14.0, "298 K": 21.2, "600 K": 36.4, "1000 K": 48.6}, "isochoric_heat_capacity_J_per_K_mol_atoms": {"50 K": 3.2, "100 K": 8.8, "200 K": 16.1, "298 K": 19.7, "600 K": 23.3, "1000 K": 24.3}, "isochoric_specific_heat_at_298_K_J_per_g_K": 0.47, "mean_on_site_force_constant_N_per_m": {"Sr": 98, "Cr": 349, "Mo": 527, "O": 196}, "rms_displacement_along_one_axis_at_298_K_Å": null, "rms_displacement_along_one_axis_at_0_K_Å": null, "rms_displacement_by_axis_at_298_K_Å": null}, "ground_state": {"method": "r²SCAN+U", "program": "dft", "energy_above_hull_meV_per_atom": 0, "magnetic_order": "antiferromagnetic"}, "notes_on_the_results": {"notes": ["No mode is imaginary at the wavevectors that were calculated. Between them the interpolation dips to 4i cm⁻¹ in a few modes, which is probably its own error.", "The optical frequencies at Γ are without the shift of the longitudinal modes, which takes none above the highest.", "The zone's boundary is listed only where a wave doubles the cell. The softest mode there has 69% of its kinetic energy on O and 31% on Sr. O moves furthest.", "The displacements are unsettled and may be far off, and the sums at 50 to 200 K are less sure than the rest, since they rest on the longest waves, which the interpolation makes too soft.", "The forces are those of its calculated antiferromagnetic order at 0 K.", "Its d or f orbitals are ordered, and how its modes split depends on which of their states the search found.", "The dispersion's lines are in the reciprocal axes of the conventional cell, and run from Γ up to the wave that doubles the primitive cell. A point with * is interpolated, which is least sure for the lowest branches, and can make a real mode imaginary. At ζ = 0 the longitudinal modes have their shift for that direction. Here the interpolation may well make the lowest modes too soft.", "The remaining notes are on the crystal's structure and ground state.", "The crystal's relaxation began in space group Fm-3m with 10 atoms in the primitive cell, and didn't keep that symmetry."]}, "run_times": {"this_property": ["r²SCAN+U single point, 85 runs (spin-polarised): from 28 s (20 atoms, 256 k-points) to 2.5 min (40 atoms, 128 k-points) on 16 vCPUs (AMD EPYC), summing to 2.3 h.", "PBEsol+U single point, 4 runs (20 atoms, spin-polarised): from 10 s (24 k-points, light settings) to 13 s (36 k-points) on 4 vCPUs (AMD EPYC), summing to 47 s.", "PBEsol+U single point, 2 runs (20 atoms, spin-polarised): 12 s (150 k-points) and 16 s (192 k-points) on 16 vCPUs (AMD EPYC).", "PBEsol+U search for the lowest filling of the orbitals, 2 runs (20 atoms, 12 k-points, spin-polarised, light settings): 7 to 50 s each on 4 vCPUs (AMD EPYC).", "PBEsol+U relaxation (20 atoms, 72 k-points, spin-polarised, 8 steps): 20 s on 16 vCPUs (AMD EPYC).", "PBEsol+U single point with band energies, 3 runs (20 atoms, 150 k-points, spin-polarised): from 13 s (bands at 17 k-points) to 26 s (bands at 166 k-points) on 16 vCPUs (AMD EPYC), summing to 57 s.", "PBEsol+U DFPT permittivity and Born charges with their ground state (20 atoms, 150 k-points, further k-points of its own for the field's response, spin-polarised): 93 s on 16 vCPUs (AMD EPYC).", "phonopy, phonon spectrum and thermal properties from given force constants (10 atoms): 5 s on 4 vCPUs (AMD EPYC).", "phonopy, phonon density of states from given force constants (10 atoms): 3 s on 4 vCPUs (AMD EPYC).", "phonopy, phonon dispersion from given force constants (10 atoms): 2 s on 4 vCPUs (AMD EPYC).", "Together these used 38 vCPU-hours."]}}